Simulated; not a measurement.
{"material": "amorphous Ta₆₉Zr₂₅Hf₆ oxide", "family": "optical oxide films and glasses", "design": {"base": "Ta", "second": "Hf", "second_percent": 6, "third": "Zr", "third_percent": 25, "fourth": null, "fourth_percent": 0}, "nominal_atomic_percent": {"Hf": 1.79, "O": 70.1, "Ta": 20.63, "Zr": 7.47}, "method": "One cell of this glass, which learned potentials quenched from the melt and DFT then relaxed. One cell's values scatter about the glass's. Springs kept the hot anions from pairing. So fast a quench leaves more disorder than a real glass has, and the composition may really crystallise or unmix. VASP then calculated the cells in r²SCAN+rVV10 at one k-point, without spin. A cell counts as relaxed if no force is over 0.15 eV/Å. A learned potential proposes how the ions follow a strain or a field, and directions in which it slides are pinned. That can leave one cell's modulus a fifth too high. The moduli are Voigt's averages, an upper bound. Neighbours are counted within 1.32 times the cation's usual distance to its three nearest anions, and their means are over the cations. The mean bond length averages each kind of bond's median. The formation energy is from the elements' crystals and molecules, whose runs had their own cutoff and k-meshes, with no correction. The electrons' responses are plain r²SCAN's. The spectrum is of independent electrons on a finer mesh, with the empty bands raised by HSE06's shift. Tauc's line is fitted where α is 30,000 to 200,000 per cm, and no gap is given where it ends well below the cells' lowest transitions. The index is at 633 nm, from ε∞ in a finite field, with that spectrum's dispersion.", "check_against_measurements": {"summary": "Against measurements on dense films and bulk glasses of oxides and oxynitrides, this method's mean error, and its root-mean-square error in a change, were: density 1% low and 5% (45 cases); Young's modulus 18% low and 21% (29 cases); index 1% high and 3% (34 cases); dielectric constant κ 3% low and 37% (76 cases); Tauc gap 13% low and 23% (31 cases, and 1 with no value). Over amorphous materials of all sorts, they were 1% high and 2% for 50 bond lengths, and 1% high and 13% for 53 coordination numbers. No formation energy or thermal conductivity was compared.", "properties": {"density": {"bar": "met", "least_change_taken_as_resolved": "12%"}, "Young's modulus": {"bar": "missed, with an error in a change of 21% (23% among films), against a bar of 11% and 64% for predicting no change", "least_change_taken_as_resolved": "26%"}, "refractive index": {"bar": "missed, with an error in a change of 4.1% among films, against a bar of 3.5% and 19% for predicting no change", "least_change_taken_as_resolved": "7%"}, "dielectric constant κ": {"bar": "missed, with an error in a change of 37% (45% among films), against a bar of 15% and 90% for predicting no change", "least_change_taken_as_resolved": "57%"}, "Tauc gap": {"bar": "missed, with an error in a change of 23%, against a bar of 9% and 39% for predicting no change", "least_change_taken_as_resolved": "26%"}, "mean bond length": {"bar": "missed, with an error in a change of 2.7% among films, against a bar of 2% and 22% for predicting no change", "least_change_taken_as_resolved": "4%"}, "mean coordination number": {"bar": "missed, with an error in a change of 13% (15% among films), against a bar of 10% and 69% for predicting no change", "least_change_taken_as_resolved": "17%"}}}, "atoms_in_the_cell": {"Hf": 2, "O": 68, "Ta": 20, "Zr": 7}, "density_g_per_cm3": 7.494, "youngs_modulus_gpa": 123.668, "mean_coordination": 5.966, "mean_bond_length_angstrom": 2.023, "formation_energy_ev_per_atom": -3.214, "static_dielectric_constant": 20.782, "refractive_index": 2.155, "tauc_gap_ev": 4.715, "bulk_modulus_gpa": 104.653, "shear_modulus_gpa": 47.453, "electronic_dielectric_constant": 4.46, "hse06_gap_between_levels_at_gamma_ev": 4.569, "failures": [], "structure_from_the_learned_potential": {"cubic_cell_side_angstrom": 10.841, "positions_angstrom": {"Hf": [[7.118, 9.053, 4.059], [4.583, 3.53, 1.725]], "O": [[8.885, 8.935, 4.982], [10.59, 10.162, 7.328], [7.801, 3.152, 4.003], [6.228, 4.393, 0.679], [1.854, 9.943, 5.66], [4.121, 1.132, 6.783], [0.051, 0.368, 10.477], [9.42, 4.133, 6.495], [3.317, 6.241, 5.009], [1.817, 7.534, 9.282], [3.081, 3.549, 7.847], [3.438, 6.23, 7.602], [8.871, 6.657, 0.285], [2.427, 9.021, 0.351], [10.231, 3.036, 4.039], [10.08, 8.65, 9.651], [1.426, 1.486, 6.836], [3.714, 1.592, 2.031], [4.162, 0.037, 4.226], [6.661, 6.857, 10.017], [2.917, 4.412, 2.684], [3.434, 5.483, 10.11], [9.973, 6.103, 5.081], [1.588, 10.631, 2.127], [6.234, 9.721, 5.801], [0.563, 8.5, 3.863], [8.467, 5.484, 2.462], [3.805, 0.323, 10.411], [7.452, 5.339, 5.005], [5.869, 1.919, 9.383], [8.967, 3.808, 0.614], [2.728, 7.653, 2.557], [0.306, 7.705, 6.752], [0.443, 4.75, 10.502], [4.344, 7.857, 10.005], [5.484, 4.543, 8.613], [7.639, 8.834, 8.082], [5.474, 10.255, 1.572], [10.529, 0.244, 4.561], [1.456, 4.412, 5.168], [1.044, 5.104, 7.657], [5.548, 9.963, 9.105], [7.891, 3.519, 8.948], [4.481, 4.038, 5.829], [9.804, 1.882, 8.358], [0.025, 4.969, 2.752], [8.558, 1.345, 6.037], [4.736, 6.582, 1.468], [6.629, 3.01, 6.549], [10.164, 9.147, 1.488], [5.356, 2.63, 3.583], [5.422, 5.136, 3.335], [3.262, 3.148, 0.2], [7.282, 7.974, 2.388], [7.082, 0.215, 3.616], [2.182, 1.999, 4.3], [7.859, 9.482, 10.711], [9.219, 6.517, 8.276], [5.32, 7.976, 4.098], [1.771, 10.157, 8.776], [9.254, 0.791, 2.073], [3.858, 9.135, 7.606], [6.102, 1.967, 1.187], [5.811, 7.136, 7.383], [1.047, 2.546, 1.772], [1.598, 2.011, 9.557], [8.057, 1.155, 10.605], [0.77, 6.949, 1.068]], "Ta": [[1.379, 3.48, 3.379], [8.247, 7.876, 9.533], [9.395, 10.62, 0.548], [2.822, 4.922, 6.351], [1.096, 8.863, 2.095], [6.158, 3.987, 4.773], [10.696, 9.455, 5.356], [10.333, 5.862, 6.942], [7.47, 3.057, 10.726], [5.247, 0.739, 2.883], [5.772, 9.001, 7.383], [4.872, 6.226, 8.826], [0.624, 8.6, 8.442], [2.8, 0.675, 5.508], [4.184, 6.74, 3.439], [9.135, 4.73, 4.046], [8.486, 2.74, 7.263], [0.556, 0.931, 8.325], [10.248, 5.513, 0.996], [3.523, 9.528, 9.499]], "Zr": [[8.946, 1.371, 4.009], [4.978, 2.689, 7.785], [6.13, 0.263, 10.664], [2.14, 1.255, 0.703], [2.879, 7.039, 0.464], [6.903, 6.406, 1.308], [2.102, 4.008, 9.594]]}}, "structure_relaxed_by_dft": {"cubic_cell_side_angstrom": 10.811, "positions_angstrom": {"Hf": [[7.112, 9.036, 4.026], [4.546, 3.538, 1.742]], "O": [[8.899, 8.993, 4.894], [10.551, 9.983, 7.259], [7.766, 3.14, 3.907], [6.199, 4.358, 0.671], [1.889, 9.974, 5.613], [4.14, 1.06, 6.815], [0.115, 0.432, 10.569], [9.452, 4.213, 6.662], [3.374, 6.115, 4.983], [1.72, 7.452, 9.276], [3.134, 3.467, 7.825], [3.469, 6.204, 7.592], [8.842, 6.622, 0.164], [2.375, 8.951, 0.357], [10.206, 3.104, 4.113], [9.979, 8.942, 9.709], [1.39, 1.426, 6.897], [3.678, 1.617, 2.052], [4.103, 0.097, 4.227], [6.648, 6.842, 9.909], [2.869, 4.509, 2.684], [3.462, 5.438, 10.044], [9.789, 6.156, 4.986], [1.619, 10.608, 2.137], [6.198, 9.684, 5.753], [0.626, 8.438, 3.852], [8.412, 5.504, 2.357], [3.696, 0.293, 10.38], [7.396, 5.314, 4.962], [5.872, 1.881, 9.383], [8.949, 3.743, 0.652], [2.711, 7.593, 2.517], [0.607, 7.627, 6.526], [0.454, 4.681, 10.511], [4.277, 7.816, 9.973], [5.518, 4.502, 8.588], [7.564, 8.776, 8.018], [5.387, 10.19, 1.562], [10.605, 0.308, 4.5], [1.184, 4.819, 5.364], [1.178, 5.034, 7.788], [5.456, 9.927, 9.05], [7.896, 3.485, 8.96], [4.5, 3.978, 5.853], [9.696, 1.677, 8.364], [10.793, 5.004, 2.753], [8.596, 1.388, 5.983], [4.72, 6.53, 1.42], [6.678, 2.981, 6.522], [10.104, 9.106, 1.553], [5.314, 2.614, 3.574], [5.401, 5.079, 3.29], [3.198, 3.151, 0.25], [7.254, 7.962, 2.336], [7.04, 0.221, 3.593], [2.244, 2.319, 4.529], [7.748, 9.414, 10.68], [9.714, 6.893, 8.216], [5.314, 7.93, 4.047], [1.631, 9.984, 8.78], [9.222, 0.733, 2.069], [3.764, 9.054, 7.564], [6.069, 1.924, 1.197], [5.757, 7.096, 7.329], [1.039, 2.553, 1.928], [1.578, 2.001, 9.517], [8.024, 1.09, 10.6], [0.716, 6.928, 1.059]], "Ta": [[1.331, 3.584, 3.412], [8.303, 7.929, 9.469], [9.379, 10.54, 0.522], [2.854, 4.921, 6.43], [1.1, 8.84, 2.08], [6.119, 3.936, 4.759], [10.732, 9.47, 5.296], [10.638, 5.806, 6.644], [7.439, 2.998, 10.732], [5.211, 0.726, 2.865], [5.68, 8.965, 7.327], [4.957, 6.195, 8.86], [0.435, 8.354, 8.362], [2.792, 0.757, 5.538], [4.165, 6.684, 3.404], [9.033, 4.737, 3.957], [8.521, 2.736, 7.283], [0.539, 0.812, 8.384], [10.191, 5.501, 0.966], [3.415, 9.465, 9.454]], "Zr": [[8.955, 1.369, 3.984], [5.026, 2.65, 7.755], [6.087, 0.197, 10.63], [2.119, 1.274, 0.721], [2.825, 6.967, 0.439], [6.848, 6.418, 1.24], [2.082, 3.981, 9.526]]}}, "run_times": ["melt and quench on the learned potential PET-MAD-S 1.6 (with VASP's single points, to correct its pressure), 6 runs (97 atoms): 4,691 to 10,591 s each on 4 vCPUs (AMD EPYC, Intel Xeon).", "r²SCAN+rVV10 relaxation in VASP, 6 runs (97 atoms): 458 to 2,404 s each on 16 vCPUs (AMD EPYC, Intel Xeon).", "r²SCAN response to a field in VASP, 4 runs (97 atoms): 1,718 to 2,591 s each on 16 vCPUs (AMD EPYC, Intel Xeon).", "r²SCAN+rVV10 force constants in VASP, 4 runs (97 atoms): 584 to 822 s each on 16 vCPUs (AMD EPYC, Intel Xeon).", "r²SCAN+rVV10 elastic constants in VASP, 6 runs (97 atoms): 789 to 1,713 s each on 16 vCPUs (AMD EPYC, Intel Xeon).", "HSE06 levels in VASP, 4 runs (97 atoms): 255 to 357 s each on 16 vCPUs (AMD EPYC, Intel Xeon).", "r²SCAN optical spectrum in VASP, 4 runs (97 atoms): 573 to 1,403 s each on 16 vCPUs (AMD EPYC, Intel Xeon)."]}